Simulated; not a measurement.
{"formula": "Sc6NbIn5", "space_group": "Cmmm", "property": "relaxed structure and formation energy", "method": {"name": "r²SCAN", "program": "dft", "known_error": "On alloys and other crystals with few anions or none in our tests, it missed measured formation enthalpies by 0.05 eV per atom and volumes by 1.5% on average. Its competing phases and elements may have used any of our builds. Put on one zero, their energies agreed within 0.13 meV per atom in nine of ten, but about one magnetic run in fifty ended in another state."}, "notes": ["A learned potential took the relaxation's first steps, and DFT finished it. No distortion of lower symmetry was looked for, except any that an order of spins or orbitals brings, so the crystal may be unstable against one.", "The hull is built from a list of measured and predicted phases of these elements, in the same method. Most of those were relaxed by a learned potential and then loosely by DFT, which in a few left the potential's cell as it was.", "In our tests the cohesive energies of 22 transition metals missed by 0.4 eV per atom on average, and a compound carries its elements' errors in proportion.", "The states at the Fermi level are averaged over about 0.1 eV.", "A label such as Sc1 counts that element's sites, in the structure's order.", "Our list of phases has no other structure of this formula, so none was compared."], "structure": {"cell": {"a": 5.002, "b": 15.022, "c": 7.014}, "sites": [["Sc", "4k", 0, 0, 0.247], ["Sc", "8n", 0, 0.3359, 0.2387], ["Nb", "2b", 0.5, 0, 0], ["In", "2c", 0.5, 0, 0.5], ["In", "4i", 0, 0.1559, 0], ["In", "4j", 0, 0.1701, 0.5]], "relaxed_in": "r²SCAN", "before_relaxation": {"source": "a calculated one from the Alexandria database", "space_group": "Cmmm", "cell": {"a": 5.012, "b": 15.043, "c": 7.04}, "sites": [["Sc", "4k", 0, 0, 0.244], ["Sc", "8n", 0, 0.3365, 0.239], ["Nb", "2b", 0.5, 0, 0], ["In", "2c", 0.5, 0, 0.5], ["In", "4i", 0, 0.1578, 0], ["In", "4j", 0, 0.1699, 0.5]]}}, "values": {"formation_energy_eV_per_atom": -0.461, "energy_above_hull_meV_per_atom": 29, "cohesive_energy_eV_per_atom": 4.01, "band_gap_eV": 0.0, "states_at_fermi_level_per_eV_per_atom": 0.73, "unenhanced_sommerfeld_coefficient_mJ_per_K2_per_mol_of_atoms": 1.73, "density_g_per_cm3": 5.9, "volume_Å3_per_atom": 21.96, "magnetic_order": "none", "dimensions_of_bonding": 3, "is_polar": false, "nearest_neighbours_Å": {"Sc–In": 2.91, "Sc–Nb": 2.98}, "neighbours": {"Sc1": "6 In (2 at 2.91, 2 at 3.07 and 2 at 3.11 Å), 2 Nb at 3.04 Å and 6 Sc (1 at 3.46, 4 at 3.51 and 1 at 3.55 Å)", "Sc2": "1 Nb at 2.98 Å, 7 In at 3.01 to 3.18 Å and 6 Sc at 3.35 to 3.67 Å", "Nb": "8 Sc (4 at 2.98 and 4 at 3.04 Å) and 6 In (4 at 3.43 and 2 at 3.51 Å)", "In1": "8 Sc at 3.07 Å, 2 Nb at 3.51 Å and 4 In at 3.58 Å", "In2": "8 Sc (2 at 2.91, 4 at 3.01 and 2 at 3.18 Å), 2 Nb at 3.43 Å and 2 In at 3.51 Å", "In3": "8 Sc (2 at 3.09, 4 at 3.10 and 2 at 3.11 Å) and 6 In (2 at 3.47, 2 at 3.51 and 2 at 3.58 Å)"}, "lowest_mixture_of_other_formulas": [{"formula": "ScIn", "space_group": "P4/mmm", "share_of_atoms": 0.667, "formation_energy_eV_per_atom": -0.556, "structure_is_from": "the Materials Project"}, {"formula": "Sc2In", "space_group": "P6_3/mmc", "share_of_atoms": 0.25, "formation_energy_eV_per_atom": -0.477, "structure_is_from": "the Materials Project"}, {"formula": "Nb", "share_of_atoms": 0.083}], "energy_above_that_mixture_meV_per_atom": 29}, "notes_on_the_results": {"notes": ["The formation energy is relative to hcp Sc (ferromagnetic in r²SCAN, unlike the real metal; the moments lower that metal by about 40 meV per Sc atom), bcc Nb and tetragonal In.", "No lower state came from starting with parallel or opposed spins."]}, "run_times": {"relaxation_and_ground_state": ["The learned potential PET-MAD, first guess at the structure, which DFT may not use (12 atoms): 13 s on 4 vCPUs (AMD EPYC).", "r²SCAN single point, 5 runs (12 atoms): from 8 s (162 k-points, light settings) to 18 s (48 k-points, spin-polarised) on 4 vCPUs (AMD EPYC), summing to 59 s.", "r²SCAN single point, 7 runs (spin-polarised, light settings): from 8 s (12 atoms, 162 k-points) to 26 s (24 atoms, 96 k-points) on 16 vCPUs (AMD EPYC), summing to 2.0 min.", "r²SCAN relaxation (12 atoms, 144 k-points, 4 steps): 7 s on 16 vCPUs (AMD EPYC).", "r²SCAN single point with band energies (12 atoms, 162 k-points, bands at 190 k-points): 11 s on 16 vCPUs (AMD EPYC).", "Together these used 41 vCPU-minutes."]}}